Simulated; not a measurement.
{"film": "amorphous In–Ga–Sn oxide (In:Ga:Sn = 1:1:1)", "defect": "one added H", "series": "Added H atoms in amorphous In–Ga–Sn oxide (In:Ga:Sn = 1:1:1), from site to site", "method": "Plane-wave PAW DFT in our DFT code, at the one k-point (¼, ¼, ¼) and at the film's own fixed lattice. r²SCAN found the structures, with the middle of a smooth cutoff at 330 eV in the searches and then at 540 eV. HSE06, DD-PBE0 and HISS are single points at those structures, at 510 eV. DD-PBE0 has 1/ε∞ = 0.269 of exact exchange, by the film's calculated ε∞, and HISS is a double range-separated hybrid. An even number of electrons was relaxed without spin, and then tested for a lower magnetic state in r²SCAN, but in the hybrids only at saddles with a narrow gap. \"HSE06, relaxed\" is no single point, but has each structure converged again in HSE06. At each charge DFT relaxed starting structures about the site, and for a full shell that stayed there a learned potential proposed more. The lowest form at the site was taken, which needn't be the lowest in the cell. Where hops were searched, it then settled, step by step, into any lower minimum that it reaches with its electrons kept, either over less than 0.2 eV or, if that minimum is no hop away, by a way no higher than its lowest hop. Values are for the settled form unless they say otherwise. H was searched throughout one sphere, of radius 3.5 Å about an O, so its forms lie at different places. At +1 it's a hydroxyl. At −1 it was searched as H⁻ on metal, and separately as a hydroxyl beside two electrons that metals trap within 4.2 Å of the H, and a level takes the lower of those in each method unless it says otherwise. That second search mostly began by drawing two metals together as the O between them made way, or by making room for a lone pair on any Sn, Sb or Ge. It had no learned potential, hops or settling, so how fast its form arises is unknown, and charge 0 wasn't started from it. A hop moves an O or H by over 1.5 Å to another site, or changes what an H is bonded to. It keeps any trapped electrons at every minimum and saddle on its way, and in r²SCAN has a barrier back of at least 0.15 eV. Its barrier is r²SCAN's highest saddle over the start, with no zero-point energy or correction for images. Where it has several, those within 0.1 eV of that one were tested too, and some lower ones, as where its prefactor is large. Its rate adds the waiting time over any of them that lengthens the wait by a quarter or more in some method. An untested one may still be the slowest. A rate is along that one way, and counts no time in any minimum but the start. A hop's end may fall further. A single hop may be undone, so these aren't the activation energies of diffusion. Climbing-image nudged elastic bands (NEBs) ran towards the likeliest neighbouring minima. A saddle was sought at each hump, and any that converged was relaxed down both sides, until saddles, or NEBs with no hump, joined the two ends, or a few rounds had run. The lowest hops found are given, with each sort of end in turn. Rates are from harmonic transition-state theory with quantum modes and no thermal expansion, times Skodje and Truhlar's tunnelling factor for a parabolic barrier. A prefactor is one saddle's rate divided by exp(−barrier/kT), so it includes the zero-point energy, which the barrier leaves out. Every method's rate has r²SCAN's prefactor, in which any other mode within 15 cm⁻¹ of zero counts as 15. The modes are the whole cell's, at the lower cutoff. Structures and charges are r²SCAN's. A metal counts as bonded to O and to H within 2.65 and 2.45 Å for In, 2.35 and 2.2 Å for Ga and 2.6 and 2.35 Å for Sn. A bond to O is broken or made if it passes that by 0.15 Å on both sides. Coordinates are in Å from the O, the vacant site, the H or the middle of two H.", "film's_making": "The film is modelled by 6 cubic and periodic cells of 152 atoms, with no surface and no hydrogen of their own. They're fully oxidised (In at +3, Ga at +3, Sn at +4), so no cation dopes them, and they have no carriers. A learned potential cooled each from a melt, at 30 K/ps from 1,900 to 700 K, at no pressure. Its cations began mixed at random, and cells so small can't show whether they would separate. r²SCAN relaxed the cells to zero pressure, though a cube keeps a shear stress, mostly of 1 to 2 GPa, and aged them: it put a vacancy (neutral, and +2) or a proton at each O, or a hydride beside each metal atom, relaxed, undid that and relaxed again, and kept forms that were over 0.04 eV lower with no O–O or metal–metal bond. A wider search can still find lower ones. A sputtered or ALD film isn't made so, and its structure may differ.", "known_errors": "A random sample of defects was repeated, across some tens of amorphous oxides of In or Sn with various other cations. At the same structures, 55 r²SCAN barriers differed in VASP by 0.04 eV (root mean square; 5% of their mean). Against the RPA at the same structures, 227 barriers differed by 14% of their mean in r²SCAN, 8% in HSE06, 7% in DD-PBE0 and 18% in HISS (root mean squares). On average r²SCAN's were 7% lower, and HISS's 7% higher. The following tests are of the same methods in amorphous In–Ga–Zn oxides, and not in this film. At 34 sites r²SCAN's search was repeated with twice the effort and another seed. Of their 50 lowest barriers, 37 stayed within 0.05 eV. The rest moved by a median of 24%, and three several-fold, mostly as the defect began in another form. At the full cutoff and with opposite finite differences, 12 hops' r²SCAN prefactors moved by 0.08 of a decade (root mean square; 20%), but the harmonic approximation itself wasn't tested. Converged again in cells eight times as large, in r²SCAN at the lower cutoff, 61 barriers moved by 0.10 eV (root mean square; 12% of their mean), and most where the defect rearranges the film widely. Nine more had saddles whose filled level lay over r²SCAN's conduction edge or within 0.3 eV of it, and at least four of those ionised. Even with their electrons kept at the defect, the nine fell by 25% on average (17% in HSE06 at those structures), and two by over 75%. ", "lab_check": "Nothing that this method gives for defects in this film has been checked against measurements. Against six measured amorphous oxides with Sn or Mg, HSE06's gaps were on average 31% too narrow, and HISS's and DD-PBE0's 12 and 15% off (root mean squares). What follows is of the same method in oxides of In, Ga and Zn alone. We found no measurement of single hops in a film, or of H⁻'s, so only H⁺'s long-range diffusion was tested. For H⁺ in crystalline In₂O₃, HSE06's diffusivity at 450 °C was 6 times the measured one, within our bar of 30 times, but its activation energy was 44% (0.21 eV) too high, which misses our bar of 25%. In amorphous InGaZnO₄, HSE06's diffusivity (a geometric mean of eight cells) was off from four measured ones by a factor of 12 (from the logarithms' root mean square), within the bar of 30, being about 12 times too low at 100 °C and 19 times too high at 400. Its activation energy was 54% (0.44 eV) over the slope through those four, which misses the bar of 25%, and the other methods' were 46 to 68% over. The search was widened after the first comparison, in which HSE06 had a factor of 14 and 61%. The four are from one study, by way of a later paper's figure, of films rich in H whose ratio we took to be 1:1:1, and don't lie on one line: deuterium's slope up to 200 °C is 0.89 eV, and H's from 300 °C is 1.29. In crystalline ZnO, where we set no bar as measured slopes disagree, HSE06's diffusivity at 300 °C was about 85 times two measured ones, which traps may lower. Models of films' anneals and transistors' drift that were built on like calculations have missed their tests against measurements.", "cell": {"atoms": "In19 Ga19 Sn19 O95", "side_Å": 12.48, "film's_density_g/cm³": 6.24}, "site": "cell 3, site 92, an O that was chosen at random, apart from its cell's others", "charges": [{"charge": "+1", "start": {"hydrogen_is": "a hydroxyl", "hydrogen": [{"nearest_O_Å": 0.976, "next_O_Å": 2.06, "between_those_O_Å": 3.01, "nearest_O's_metals": "Ga at 1.95 Å (4 O), Sn at 2.19 Å (6 O)", "Bader_charge_e": 0.6}]}, "search": "18 relaxations at neighbouring places, 26 NEBs and 27 saddles", "hops": [{"hop": "the proton moves to another O", "saddles_on_the_way": 1, "H_moves_Å": [0.66], "film's_change": {"furthest_move": "O by 0.69 Å", "move_over_0.5_Å": "2 O and 1 Ga", "bonds_broken": "1 Ga–O and 1 Sn–O", "bonds_made": "1 In–O, 1 Ga–O and 1 Sn–O"}, "saddle": {"its_unstable_mode_moves_most": "H", "hydrogen": [{"nearest_O_Å": 1.221, "next_O_Å": 1.24, "between_those_O_Å": 2.45, "nearest_O's_metals": "Ga at 1.86 Å (5 O), Sn at 2.07 Å (6 O)", "Bader_charge_e": 0.63}], "atoms_within_3.5_Å_of_the_moving_H_xyz": "H 0.00 0.00 0.00; O -0.79 -0.86 -0.36; O 0.92 0.82 0.16; Ga 0.19 -1.49 -1.81; O -1.48 1.98 0.87; Ga 0.24 2.55 0.71; O -0.24 -0.18 2.72; O 1.54 -0.28 -2.26; Sn 1.66 0.54 2.29; Sn 1.38 1.82 -1.91; O -0.58 1.74 -2.39; Sn -2.04 -2.18 0.62; O 1.16 -2.89 -0.74; O 1.84 -1.48 2.20; Sn -1.92 0.94 2.55; O -2.83 -0.58 1.65; O -1.28 -0.81 -3.07", "imaginary_wavenumber_cm⁻¹": 891}, "end": {"hydrogen_is": "a hydroxyl", "hydrogen": [{"nearest_O_Å": 0.989, "next_O_Å": 1.83, "between_those_O_Å": 2.75, "nearest_O's_metals": "Ga at 1.90 Å (5 O), Sn at 2.10 Å (6 O)", "Bader_charge_e": 0.64}]}, "end_over_the_start_eV": {"r²SCAN": 0.37, "HSE06": 0.38, "DD-PBE0": 0.37, "HISS": 0.35, "HSE06, relaxed": 0.37}, "barrier_eV": {"r²SCAN": 0.54, "HSE06": 0.57, "DD-PBE0": 0.58, "HISS": 0.62, "HSE06, relaxed": 0.57}, "barrier's_range_across_methods": {"eV": 0.08, "percent_of_their_mean": 14}, "zero-point_change_eV": -0.14, "rates": {"100 °C": {"prefactor_THz": 1200.0, "log10_of_the_rate_per_second": {"r²SCAN": 7.8, "HSE06": 7.4, "DD-PBE0": 7.2, "HISS": 6.8, "HSE06, relaxed": 7.4}, "range_in_decades": 1.1, "H's_rate_over_D's": 3.3}, "250 °C": {"prefactor_THz": 390.0, "log10_of_the_rate_per_second": {"r²SCAN": 9.4, "HSE06": 9.1, "DD-PBE0": 9.0, "HISS": 8.7, "HSE06, relaxed": 9.1}, "range_in_decades": 0.7, "H's_rate_over_D's": 2.5}, "400 °C": {"prefactor_THz": 220.0, "log10_of_the_rate_per_second": {"r²SCAN": 10.3, "HSE06": 10.1, "DD-PBE0": 10.0, "HISS": 9.7, "HSE06, relaxed": 10.1}, "range_in_decades": 0.6, "H's_rate_over_D's": 2.1}}}, {"hop": "the proton moves to another O", "saddles_on_the_way": 2, "H_moves_Å": [1.38], "film's_change": {"furthest_move": "In by 0.54 Å", "move_over_0.5_Å": "1 In and 1 O", "bonds_broken": "2 Ga–O and 1 Sn–O", "bonds_made": "2 In–O and 1 Sn–O"}, "saddle": {"its_unstable_mode_moves_most": "H", "hydrogen": [{"nearest_O_Å": 1.02, "next_O_Å": 1.64, "between_those_O_Å": 2.47, "nearest_O's_metals": "Ga at 1.98 Å (5 O), Sn at 2.18 Å (6 O), In at 2.19 Å (6 O)", "Bader_charge_e": 0.64}], "atoms_within_3.5_Å_of_the_moving_H_xyz": "H 0.00 0.00 0.00; O -0.70 0.66 0.34; O 1.62 0.04 -0.24; Ga 0.66 2.10 0.32; O -0.76 -2.01 -1.08; O 0.35 -1.12 2.18; Sn -1.39 -0.14 2.25; In -1.75 1.40 -1.43; Sn 2.19 -0.23 1.76; O 0.07 0.82 -2.71; O 1.56 1.78 1.88; O -2.27 -1.62 1.28; Sn 2.04 0.87 -2.15; Ga 0.76 -2.33 -2.15; O 1.71 2.61 -1.08; O -0.82 3.24 -0.61", "imaginary_wavenumber_cm⁻¹": 111}, "end": {"hydrogen_is": "a hydroxyl", "hydrogen": [{"nearest_O_Å": 0.996, "next_O_Å": 1.95, "between_those_O_Å": 2.87, "nearest_O's_metals": "Ga at 1.97 Å (4 O), In at 2.22 Å (6 O), Sn at 2.24 Å (6 O)", "Bader_charge_e": 0.64}]}, "end_over_the_start_eV": {"r²SCAN": 0.74, "HSE06": 0.75, "DD-PBE0": 0.74, "HISS": 0.72, "HSE06, relaxed": 0.74}, "barrier_eV": {"r²SCAN": 0.93, "HSE06": 1.0, "DD-PBE0": 1.01, "HISS": 1.07, "HSE06, relaxed": 0.99}, "barrier's_range_across_methods": {"eV": 0.14, "percent_of_their_mean": 14}, "zero-point_change_eV": -0.05, "rates": {"100 °C": {"prefactor_THz": 45.0, "log10_of_the_rate_per_second": {"r²SCAN": 1.0, "HSE06": 0.2, "DD-PBE0": 0.1, "HISS": -0.8, "HSE06, relaxed": 0.3}, "range_in_decades": 1.9, "H's_rate_over_D's": 1.4}, "250 °C": {"prefactor_THz": 32.0, "log10_of_the_rate_per_second": {"r²SCAN": 4.5, "HSE06": 3.9, "DD-PBE0": 3.8, "HISS": 3.2, "HSE06, relaxed": 4.0}, "range_in_decades": 1.3, "H's_rate_over_D's": 1.3}, "400 °C": {"prefactor_THz": 27.0, "log10_of_the_rate_per_second": {"r²SCAN": 6.4, "HSE06": 6.0, "DD-PBE0": 5.9, "HISS": 5.4, "HSE06, relaxed": 6.0}, "range_in_decades": 1.0, "H's_rate_over_D's": 1.2}}}, {"hop": "the proton moves to another O", "saddles_on_the_way": 2, "H_moves_Å": [3.46], "film's_change": {"furthest_move": "O by 0.54 Å", "move_over_0.5_Å": "1 O", "bonds_broken": "1 Sn–O", "bonds_made": "1 In–O and 1 Sn–O"}, "saddle": {"its_unstable_mode_moves_most": "H", "hydrogen": [{"nearest_O_Å": 1.11, "next_O_Å": 1.36, "between_those_O_Å": 2.35, "nearest_O's_metals": "Sn at 2.05 Å (6 O), Ga at 2.07 Å (5 O), In at 2.31 Å (5 O)", "Bader_charge_e": 0.6}], "atoms_within_3.5_Å_of_the_moving_H_xyz": "H 0.00 0.00 0.00; O 0.76 -0.42 0.69; O -1.22 -0.21 -0.55; Sn -0.90 -0.75 1.86; In 1.28 -1.40 -1.33; O 0.94 0.49 -2.18; Ga -2.20 1.29 0.09; O -1.43 1.23 1.75; Sn -1.13 0.59 -2.53; O 2.90 0.71 0.10; Ga 2.32 0.12 1.94; O -1.58 2.25 -1.32; O 0.57 3.21 0.23; Ga 2.20 2.43 -0.09; O -0.65 -2.75 1.68; O -0.95 -1.59 -2.83; O 1.29 1.40 2.85", "imaginary_wavenumber_cm⁻¹": 689}, "end": {"hydrogen_is": "a hydroxyl", "hydrogen": [{"nearest_O_Å": 0.974, "next_O_Å": 2.27, "between_those_O_Å": 2.94, "nearest_O's_metals": "Ga at 2.04 Å (5 O), Sn at 2.10 Å (6 O), In at 2.37 Å (6 O)", "Bader_charge_e": 0.59}]}, "end_over_the_start_eV": {"r²SCAN": 0.74, "HSE06": 0.77, "DD-PBE0": 0.76, "HISS": 0.76, "HSE06, relaxed": 0.76}, "barrier_eV": {"r²SCAN": 1.07, "HSE06": 1.07, "DD-PBE0": 1.07, "HISS": 1.09, "HSE06, relaxed": 1.06}, "barrier's_range_across_methods": {"eV": 0.03, "percent_of_their_mean": 3}, "zero-point_change_eV": -0.1, "rates": {"100 °C": {"prefactor_THz": 160.0, "log10_of_the_rate_per_second": {"r²SCAN": -0.3, "HSE06": -0.2, "DD-PBE0": -0.3, "HISS": -0.5, "HSE06, relaxed": -0.1}, "range_in_decades": 0.4, "H's_rate_over_D's": 3.4}, "250 °C": {"prefactor_THz": 67.0, "log10_of_the_rate_per_second": {"r²SCAN": 3.5, "HSE06": 3.5, "DD-PBE0": 3.5, "HISS": 3.3, "HSE06, relaxed": 3.6}, "range_in_decades": 0.3, "H's_rate_over_D's": 2.5}, "400 °C": {"prefactor_THz": 42.0, "log10_of_the_rate_per_second": {"r²SCAN": 5.6, "HSE06": 5.6, "DD-PBE0": 5.6, "HISS": 5.5, "HSE06, relaxed": 5.7}, "range_in_decades": 0.2, "H's_rate_over_D's": 2.1}}}]}, {"charge": "−1", "start": {"hydrogen_is": "H on metal", "hydrogen": [{"nearest_O_Å": 2.189, "its_metals": "Ga at 1.57 Å (4 O), In at 2.26 Å (5 O)", "Bader_charge_e": -0.43}]}, "search": "22 relaxations at neighbouring places, 16 NEBs and 26 saddles", "ionising": "It can give electrons to the conduction band, as it becomes a hydroxyl. In r²SCAN the lowest such way found has its top 0.71 eV over the start. That is only an upper bound, and has no rate, since the band lies well over its true edge at this k-point.", "hops": [{"hop": "H moves among the metals", "saddles_on_the_way": 1, "H_moves_Å": [3.03], "film's_change": {"furthest_move": "O by 2.08 Å", "move_over_0.5_Å": "11 O, 1 Sn, 1 In and 1 Ga", "bonds_broken": "4 In–O and 3 Sn–O", "bonds_made": "3 In–O and 4 Sn–O"}, "saddle": {"its_unstable_mode_moves_most": "H", "hydrogen": [{"nearest_O_Å": 2.36, "its_metals": "Ga at 1.86 Å (4 O), In at 1.87 Å (4 O)", "Bader_charge_e": -0.44}], "atoms_within_3.5_Å_of_the_moving_H_xyz": "H 0.00 0.00 0.00; Ga 0.81 0.50 -1.59; In -1.44 1.13 0.38; O -0.68 1.67 -1.52; O -0.17 -2.33 -0.51; Ga 1.04 -2.02 0.86; O -0.22 -1.43 1.97; O 2.16 1.12 -0.40; O 1.74 -1.15 -1.77; O -2.68 -0.65 0.15; O -0.12 2.61 1.09; Sn -2.06 -2.61 0.02; In 1.96 2.40 1.32; O 2.83 -1.56 0.99", "imaginary_wavenumber_cm⁻¹": 87}, "end": {"hydrogen_is": "H on metal", "hydrogen": [{"nearest_O_Å": 2.477, "its_metals": "In at 1.76 Å (4 O), In at 1.99 Å (4 O)", "Bader_charge_e": -0.42}]}, "end_over_the_start_eV": {"r²SCAN": -1.01, "HSE06": -0.94, "DD-PBE0": -0.93, "HISS": -0.83}, "barrier_eV": {"r²SCAN": 0.43, "HSE06": 0.43, "DD-PBE0": 0.45, "HISS": 0.55, "HSE06, relaxed": 0.42}, "barrier's_range_across_methods": {"eV": 0.13, "percent_of_their_mean": 30}, "zero-point_change_eV": -0.03, "rates": {"100 °C": {"prefactor_THz": 17.0, "log10_of_the_rate_per_second": {"r²SCAN": 7.5, "HSE06": 7.4, "DD-PBE0": 7.2, "HISS": 5.7, "HSE06, relaxed": 7.6}, "range_in_decades": 1.8, "H's_rate_over_D's": 1.3}, "250 °C": {"prefactor_THz": 15.0, "log10_of_the_rate_per_second": {"r²SCAN": 9.1, "HSE06": 9.0, "DD-PBE0": 8.8, "HISS": 7.8, "HSE06, relaxed": 9.1}, "range_in_decades": 1.3, "H's_rate_over_D's": 1.2}, "400 °C": {"prefactor_THz": 14.0, "log10_of_the_rate_per_second": {"r²SCAN": 9.9, "HSE06": 9.9, "DD-PBE0": 9.8, "HISS": 9.0, "HSE06, relaxed": 10.0}, "range_in_decades": 1.0, "H's_rate_over_D's": 1.1}}, "notes": ["At the end, relaxing in HSE06 led to another structure, with a move of 0.5 Å, so that has no value."]}, {"hop": "H moves among the metals", "saddles_on_the_way": 1, "H_moves_Å": [3.36], "film's_change": {"furthest_move": "O by 1.59 Å", "move_over_0.5_Å": "5 O, 1 In and 1 Ga", "bonds_broken": "4 In–O and 1 Sn–O", "bonds_made": "1 In–O and 2 Sn–O"}, "saddle": {"its_unstable_mode_moves_most": "H", "hydrogen": [{"nearest_O_Å": 2.314, "its_metals": "Ga at 1.95 Å (4 O), Ga at 2.07 Å (4 O), In at 2.40 Å (5 O)", "Bader_charge_e": -0.53}], "atoms_within_3.5_Å_of_the_moving_H_xyz": "H 0.00 0.00 0.00; Ga -0.12 0.20 -1.93; Ga -0.21 -1.98 0.55; O 1.53 1.03 -1.40; O -1.53 -1.05 1.46; In 0.78 2.05 0.97; O -1.78 1.02 -1.56; O 1.66 -1.86 0.69; O 0.56 -1.54 -2.05; In -2.53 0.63 0.41; Sn 2.66 -0.41 -0.39; O -1.27 2.29 0.75; O -1.45 -2.41 -0.78; O 2.46 0.96 1.63; O 0.00 0.89 3.06", "imaginary_wavenumber_cm⁻¹": 176}, "end": {"hydrogen_is": "H on metal", "hydrogen": [{"nearest_O_Å": 2.346, "its_metals": "In at 1.87 Å (5 O), Sn at 1.94 Å (5 O)", "Bader_charge_e": -0.43}]}, "end_over_the_start_eV": {"r²SCAN": 0.03, "HSE06": 0.0, "DD-PBE0": 0.0, "HISS": -0.04, "HSE06, relaxed": 0.0}, "barrier_eV": {"r²SCAN": 0.52, "HSE06": 0.66, "DD-PBE0": 0.7, "HISS": 0.98, "HSE06, relaxed": 0.62}, "barrier's_range_across_methods": {"eV": 0.45, "percent_of_their_mean": 65}, "zero-point_change_eV": -0.14, "rates": {"100 °C": {"prefactor_THz": 2300.0, "log10_of_the_rate_per_second": {"r²SCAN": 8.3, "HSE06": 6.4, "DD-PBE0": 5.9, "HISS": 2.1, "HSE06, relaxed": 6.9}, "range_in_decades": 6.1, "H's_rate_over_D's": 1.7}, "250 °C": {"prefactor_THz": 1100.0, "log10_of_the_rate_per_second": {"r²SCAN": 10.0, "HSE06": 8.7, "DD-PBE0": 8.3, "HISS": 5.6, "HSE06, relaxed": 9.0}, "range_in_decades": 4.4, "H's_rate_over_D's": 1.4}, "400 °C": {"prefactor_THz": 750.0, "log10_of_the_rate_per_second": {"r²SCAN": 11.0, "HSE06": 9.9, "DD-PBE0": 9.6, "HISS": 7.5, "HSE06, relaxed": 10.2}, "range_in_decades": 3.4, "H's_rate_over_D's": 1.3}}}]}], "note_on_the_runs": "A run of rough relaxations has up to four, with the time of all and the steps of the longest.", "run_times": ["rough r²SCAN relaxations of a search, in our DFT code, 11 runs (153 atoms): 182 to 1,388 s each on 4 vCPUs (AMD EPYC, AMD EPYC 9755, Intel Xeon).", "rough r²SCAN bands, with their saddles and descents, in our DFT code, 42 runs (153 atoms): 216 to 10,035 s each on 4 vCPUs (AMD EPYC, AMD EPYC 9755, Intel Xeon).", "r²SCAN saddle search and single point, in our DFT code, 6 runs (153 atoms): 157 to 1,112 s each on 8 vCPUs (AMD EPYC, Intel Xeon).", "single points in HSE06, DD-PBE0, HISS, with the search for lower states, in our DFT code, 10 runs (153 atoms): 37 to 47 s each on one H100.", "HSE06 saddle search and single point, in our DFT code, 5 runs (153 atoms): 31 to 41 s each on one H100.", "r²SCAN relaxation and single point, in our DFT code, 5 runs (153 atoms): 122 to 296 s each on 8 vCPUs (AMD EPYC, Intel Xeon).", "HSE06 relaxation and single point, in our DFT code, 5 runs (153 atoms): 22 to 30 s each on one H100.", "the whole cell's rough r²SCAN force constants, by finite differences, in our DFT code, 8 runs (153 atoms): 140 to 204 s each on one H100.", "single points in r²SCAN, HSE06, DD-PBE0, HISS, with the search for lower states, in our DFT code, 2 runs (153 atoms): 38 to 55 s each on one H100."]}